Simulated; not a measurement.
{"formula": "MoHC2O3Cl6", "space_group": "P-1", "property": "Bader charges", "method": {"name": "r²SCAN+U+rVV10 (U = 2.7 eV on Mo), with Bader's analysis of the density", "program": "our DFT code", "known_error": "In our tests on over 100 crystals, our DFT code's and VASP's mean charges of an element differed by 0.01 e in the median, and by about 0.3 e at most, in perchlorates, where our DFT code's match a calculation with all the electrons."}, "notes": ["Sites are numbered by element in the order of the structure's list, and are given only where an element's atoms differ by 0.05 e or more.", "A Bader charge is not an oxidation state: in a salt it's usually smaller, and in an alloy it also counts how the atoms share the space.", "Our own script averages the atoms' charges, and gives any maximum of the density on a bond between two like atoms of a non-metal or metalloid to those atoms.", "The remaining notes are on the crystal's structure and ground state.", "r²SCAN+U+rVV10 can choose the wrong magnetic order, or give one to a crystal that really has none.", "A U can give moments to a compound with one d electron that really has none, as it does the metal SrVO₃, and VO₂, whose ions really pair."], "caution": "The crystal's structure or ground state is in some doubt; see the notes after the results.", "structure": {"cell": {"a": 5.87, "b": 7.497, "c": 12.053, "alpha": 81.36, "beta": 89.04, "gamma": 74.44}, "sites": [["Mo", "2i", 0.1671, 0.3151, 0.4212], ["H", "2i", 0.0407, 0.7153, 0.8122], ["C", "2i", 0.1655, 0.4614, 0.8029], ["C", "2i", 0.2903, 0.2683, 0.8693], ["O", "2i", 0.1109, 0.4726, 0.7043], ["O", "2i", 0.1183, 0.5976, 0.862], ["O", "2i", 0.3494, 0.1799, 0.521], ["Cl", "2i", 0.0332, 0.0914, 0.3425], ["Cl", "2i", 0.0524, 0.1621, 0.8997], ["Cl", "2i", 0.1948, 0.6203, 0.4662], ["Cl", "2i", 0.4145, 0.3481, 0.2718], ["Cl", "2i", 0.4262, 0.284, 0.9951], ["Cl", "2i", 0.4978, 0.1411, 0.7836]], "relaxed_in": "r²SCAN+U+rVV10 (U = 2.7 eV on Mo)", "starting_structure": "a measured one from the Crystallography Open Database"}, "values": {"mean_charges_e": {"Mo": 2.3, "H": 0.63, "C": 1.09, "O": -1.04, "Cl": -0.33}, "charges_of_unlike_sites_e": {"C1": 1.79, "C2": 0.4, "O1": -1.26, "O2": -1.18, "O3": -0.69, "Cl1": -0.54, "Cl2": -0.15, "Cl3": -0.52, "Cl4": -0.53, "Cl5": -0.13, "Cl6": -0.11}, "mean_basin_volumes_Å3": {"Mo": 11.4, "H": 2.1, "C": 5.2, "O": 16.4, "Cl": 29.7}}, "ground_state": {"method": "r²SCAN+U+rVV10", "program": "our DFT code", "energy_above_hull_meV_per_atom": 143, "magnetic_order": "ferromagnetic", "kind_of_order_is_decided_in_this_method": false}, "notes_on_the_results": {"notes": ["The remaining notes are on the crystal's structure and ground state.", "The magnetic order is undecided, since the lowest states are too close to rank with confidence.", "The gap depends on the order: in r²SCAN+U+rVV10 and on the same k-points, another state, with opposed spins and no net moment, has a gap that is 0.08 eV wider.", "A U works against bonds between atoms of Mo or W, and favours moments in their place. In this crystal, atoms of Mo or W have moments, and their polyhedra share edges or faces. Not all such neighbours really bond. But if these do, their moments, their couplings and the gap may be false, and a form with shorter bonds may be more stable. An oxide may also seem much more stable than it is: of 36 with such moments, the U lowered the energy above the hull in 28, and by over 100 meV per atom in 11.", "The gap in r²SCAN+U+rVV10 may be too narrow, but a U on Mo or W can also open a gap in a crystal that is really a metal."]}, "run_times": {"this_property": ["Our DFT code, r²SCAN+U+rVV10 single point with Bader charges (26 atoms, 112 k-points, spin-polarised): 93 s on 16 vCPUs (Intel Xeon)."]}}